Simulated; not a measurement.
{"formula": "ZnIr2S4", "space_group": "Fd-3m", "property": "electric field gradients and quadrupole couplings", "method": {"name": "r²SCAN", "program": "dft", "known_error": "These runs use's own PAW data, which differ from the ground state's."}, "notes": ["The gradients are for atoms at rest. Vzz is the tensor's principal value of largest size. A coupling is the size of eQVzz/h, for the isotope's tabulated quadrupole moment Q (Stone, IAEA, INDC(NDS)-0833, 2021).", "Spin–orbit coupling is left out, which can move the gradients at and beside Ir. In our tests it moved some heavy elements' by next to nothing, and Bi's in Bi₂Se₃ by over half.", "The remaining notes are on the crystal's structure and ground state.", "The gap in r²SCAN is typically 20 to 30% too narrow, by our tests."], "structure": {"origin_choice": 2, "cell": {"a": 9.996}, "sites": [["Zn", "8a", 0.125, 0.125, 0.125], ["Ir", "16d", 0.5, 0.5, 0.5], ["S", "32e", 0.2633, 0.2633, 0.2633]], "relaxed_in": "r²SCAN", "starting_structure": "a calculated one from the Open Quantum Materials Database"}, "values": {"sites": {"Zn": {"Vzz_1e21_V_per_m2": 0.0}, "Ir": {"Vzz_1e21_V_per_m2": -13.2, "asymmetry": 0.0, "Vzz_axis": "along ⟨111⟩", "isotope": "191Ir", "quadrupole_coupling_size_MHz": 261, "highest_NQR_line_MHz": 131}, "S": {"Vzz_1e21_V_per_m2": 0.61, "asymmetry": 0.0, "isotope": "33S", "quadrupole_coupling_size_MHz": 1.02, "highest_NQR_line_MHz": 0.512}}}, "ground_state": {"method": "r²SCAN", "program": "dft", "energy_above_hull_meV_per_atom": 3, "magnetic_order": "none"}, "notes_on_the_results": {"notes": ["Among the atoms of Ir, Vzz lies along 4 different directions.", "By Löwdin's projections in the DFT code, Ir's d orbitals hold 7.85 electrons, and dxy + dx²−y² − (dxz + dyz)/2 − dz² is −0.03, with z along the axis of Vzz. These counts move charge from anions to cations, so they compare only between sites with like neighbours, and to about 0.03 electron. A positive imbalance makes Vzz more positive, but uneven p orbitals, which aren't counted, often outweigh it.", "The gradient at Ir is less sure than the known error says."]}, "run_times": {"this_property": ["r²SCAN single point with electric field gradients (14 atoms, 6×6×6 k-mesh): 14 s on 4 vCPUs (Intel Xeon).", "r²SCAN single point (14 atoms, 6×6×6 k-mesh): 9 s on 4 vCPUs (AMD EPYC).", "Together these used 92 vCPU-seconds."]}}